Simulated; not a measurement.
{"formula": "Sr3Fe3SbSi2O14", "space_group": "P321", "property": "refractive index and optical absorption", "method": {"name": "r²SCAN+U by independent particles, moved to HSE06's gap, without excitons, local fields, phonons or spin–orbit coupling", "program": "dft", "known_error": "We have no test on magnets, and in our tests on 54 other crystals with direct gaps over 1.2 eV, it missed the refractive index measured below the gap by 3% on average."}, "notes": ["In a magnet one shift for all transitions is crude, and those within an ion's own shell, which colour many such crystals, are missing. If p, d or f levels of Sb form a band edge, spin–orbit coupling mixes them, which can brighten a weak or forbidden transition, though not one that parity forbids, and can shrink the spread between polarisations.", "The onsets share the error of HSE06's gap. In our tests on 44 magnetic insulators of 3d metals, HSE06 missed the measured gap, mostly an edge of absorption, by 0.7 eV on average, and was usually too wide.", "The remaining notes are on the crystal's structure and ground state.", "In our tests on oxides, the gap in r²SCAN with a U missed measured ones by 0.5 eV on average, and was about as often too wide as too narrow.", "r²SCAN+U can choose the wrong magnetic order, or give one to a crystal that really has none."], "caution": "Some of these results are doubtful; see the notes after them.", "values": {"refractive_index_at_long_wavelengths": 1.81, "electronic_permittivity": 3.27, "refractive_index_at_589_nm": 1.85, "refractive_index_at_589_nm_by_polarisation": {"across c": 1.83, "along c": 1.87}, "birefringence_at_long_wavelengths": 0.038, "birefringence_at_589_nm": 0.042, "abbe_number": 31, "onset_of_direct_absorption_at_1_per_μm_eV": 4.4, "onset_above_band_gap_eV": 0.35, "onset_of_direct_absorption_at_10_per_μm_eV": 4.8, "direct_absorption_at_589_nm_per_μm": 0, "efficiency_of_an_ideal_solar_cell_0.5_μm_thick_by_direct_absorption_percent": 0.0}, "structure": {"cell": {"a": 8.329, "c": 5.166}, "sites": [["Sr", "3e", 0.4323, 0, 0], ["Fe", "3f", 0.7515, 0, 0.5], ["Sb", "1a", 0, 0, 0], ["Si", "2d", "1/3", "2/3", 0.4627], ["O", "2d", "1/3", "2/3", 0.7726], ["O", "6g", 0.0888, 0.2201, 0.7731], ["O", "6g", 0.1679, 0.6932, 0.3315]], "relaxed_in": "r²SCAN+U (U = 2.5 eV on Fe)", "starting_structure": "a calculated one from the Materials Cloud three-dimensional crystals database, as copied in the data set Massive Atomic Diversity"}, "ground_state": {"method": "r²SCAN+U", "program": "dft", "energy_above_hull_meV_per_atom": 0, "magnetic_order": "ferrimagnetic", "kind_of_order_is_decided_in_this_method": false}, "notes_on_the_results": {"notes": ["Every transition is moved up by 1.12 eV, which makes the least direct gap 4.33 eV, as in HSE06. The band gap in HSE06 is 4.05 eV, and without a phonon or the flip of a spin nothing is absorbed between the two.", "The transition across r²SCAN+U's least direct gap, at L, is weak: its Kane energy 2|p|²/m is 0.02 eV, as a mean over polarisations (0.03 across c and 0.00 along c). The first transition at that point whose mean Kane energy is 1 eV or more lies 1.52 eV higher.", "Some polarisation reaches 1 per μm at 4.38 eV, and at 4.49 eV all of them do, a spread of 0.11 eV. By axis, it is first reached at 4.39 eV across c and 4.47 eV along c.", "Up to 11 eV, the mean ε₂, smoothed, has peaks of 2.3 at 5.5 eV and 2.0 at 7.1 eV.", "The order of its spins splits polarisations that the given structure makes alike, so the spread of the onsets is unsure, and the birefringence may owe something to that order.", "The remaining notes are on the crystal's structure and ground state.", "The magnetic order is undecided, since most of the net moment is that of Fe spins, alone or in chains or layers, on which the other spins' couplings largely cancel, and no order was obtained that differs only in that these alternate.", "A non-collinear magnetic order, of which none was calculated, is likely to be lower."]}, "run_times": {"this_property": ["HSE06 single point with band energies (23 atoms, 36 k-points, bands at 4 k-points, spin-polarised): 5.1 min on 16 vCPUs (AMD EPYC).", "r²SCAN+U single point with independent-particle optics, 2 runs (23 atoms, 288 k-points, spin-polarised): 2.7 min (1 k-point for the optics, 66 empty bands) and 27 min (98 empty bands) on 16 vCPUs (AMD EPYC).", "Together these used 9.4 vCPU-hours."]}}